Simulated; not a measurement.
{"title": "The resistivity that dilute N adds to AuAl", "method": "Plane-wave PAW DFT in our DFT code, at 570 eV with a Fermi–Dirac smearing of 0.1 eV. In a small cell of 64 sites, r²SCAN relaxed each defect from one or more shaken starts with no symmetry, and the lowest end was searched for lower electronic and magnetic states in each functional but LAK, which is run without spin, and only where r²SCAN finds no moment. A moment that gains under 0.01 eV is dropped. That form, and up to two within 0.2 eV of it, were then relaxed with their symmetry held in a large cell of 240 sites at the crystal's own lattice, which chose between them. The resistivity is that of a lone defect in the infinite metal, to all orders in the large cell's self-consistent potential (on 3×3×3 k-points), and is averaged over its equivalent sites and orientations. One at.% is one defect for each 100 of the crystal's atoms. Between the sites, a separate search in that small cell began from the host's own relaxed interstitials, with the guest in the place of a neighbouring host atom. Up to five of its lowest new ends were further starts, and were ranked in the large cell too. One is taken if it's lower by about 0.02 eV or more. Here the two lowest forms tied in that ranking, so both were solved, and the final runs' energies chose. At the Al site 2e (number 1), the Al site 2e (number 2) and the Au site 2e (number 1), a separate search in that small cell began with the guest in holes beside the empty site, or in the place of an unlike neighbour that had moved onto it. A few of its lowest new ends were further starts, and were ranked in the large cell too. One is taken if it's lower by about 0.02 eV or more. At the Al site 2e (number 1) and the Al site 2e (number 2), a lower form of another sort, with the guest well off that site or a host atom off its own, is given separately, as a pair. Its gain is from the final runs, while the energies of the next lowest ends are the relaxations', so the two can differ. PBEsol, RPBE and LAK take the same structure, scaled to their own volume of the crystal. It's the cold, dilute limit, with no phonons, clusters or Kondo effect, and with no spin–orbit coupling unless that is named.", "our tests": "In our r²SCAN tests on about ten symmetric defects in six good metals, a denser mesh or a smearing of 0.04 eV changed the resistivity by at most 2%, and a cell of half the size by at most 4% (or 5% for one very weak scatterer). On 28 impurities' places, about twice as many fresh starts of the same kinds found nothing lower by more than about 0.01 eV, but other kinds of start often did. The functionals' spread is no bound on the error. Every guest between the sites also had a separate search, which began with it in a host atom's place. That found a lower form for about one in twelve, all in compounds, and their records give that form or tell of it. About half of all the guests between the sites also had a wider search in VASP, which led to a form lower than ours for about 4% of them, so some of the rest probably have one too. Where H, B, C, N, O, F, P, S, Cl or Ar stands for a host atom, it was also searched from farther off that site. That found a lower form or pair at about one site in five, as their records say. Other guests had that search only in a few roomy hosts. About 600 of the searched sites also had a wider search in VASP, which led to a still lower form or pair at about 4% of them, so some of the rest probably have one too.", "lab check": "This method passed its lab check on elemental metals. The main method differed from the measured residual resistivities of 67 solutes and vacancies, in 12 elemental metals, by 30% on average, where our limit for passing is 35%. The 6 vacancies were off by a factor of 1.6 on average (5 too high), and the 12 solutes in cobalt by a factor of 1.6 on average (11 too low). The worst was a magnetic solute, too low by a factor of 4.9 in r²SCAN, but within a quarter in three other functionals. The main method differed from 6 less certain values, among them Ru's only two, by a factor of 2.3 on average. We found no measurement for Rh, Ir or a compound.", "host": {"formula": "AuAl", "structure": "space group P2_1/m", "space group": "P2_1/m (11)", "a, b and c in r²SCAN, Å": [6.327, 3.428, 6.341], "α, β and γ, degrees": [90.0, 92.1, 90.0]}, "defects": [{"defect": "N between the sites", "the added resistivity in the dilute limit, in µΩ·cm per at.%, as a mean over directions": {"r²SCAN": 22.0, "PBEsol": 21.0, "RPBE": 20.7, "LAK": 21.9}, "the methods' range, as % of their mean": 6, "that resistivity along each axis, in r²SCAN": {"a": 34.2, "b": 19.2, "c": 12.7}, "that resistivity from the small cell, in r²SCAN": {"relaxed": 21.9, "relaxed, with spin–orbit coupling": 23.4}, "the relaxed defect, in r²SCAN": {"nearest atoms' distances from it, Å (and those of their sites in the perfect crystal)": ["1 Al at 1.82 (1.54)", "2 Al at 1.84 (1.96)", "1 Au at 2.18 (1.65)"], "largest move of a host atom, Å": 0.56, "swelling of the crystal at a fixed number of sites, Å³, from the stress": 11.5, "Bader charge, e": -2.18}, "search": {"starts": 12, "of which ended in this form": 1, "next lowest ends, in r²SCAN": [{"eV higher, in the large cell": 0.02, "nearest atoms": {"Al": 3, "Au": 1}, "shortest distance, Å": 1.83}, {"eV higher, in the large cell": 0.12, "nearest atoms": {"Al": 3, "Au": 2}, "shortest distance, Å": 1.89}, {"eV higher, in the small cell": 0.42, "nearest atoms": {"Al": 4}, "shortest distance, Å": 1.84}]}, "doubts": ["Some of these results are doubtful; see the notes after them."], "notes_on_the_results": {"doubts": ["Another form lies within 0.04 eV, and may be the real one."]}}, {"defect": "N bound to a vacancy on the Al site 2e (number 1)", "the added resistivity in the dilute limit, in µΩ·cm per at.%, as a mean over directions": {"r²SCAN": 33.4, "PBEsol": 31.8, "RPBE": 32.1, "LAK": 34.2}, "the methods' range, as % of their mean": 7, "that resistivity along each axis, in r²SCAN": {"a": 50.4, "b": 31.8, "c": 18.1}, "that resistivity from the small cell, in r²SCAN": {"relaxed": 31.4, "with the host's atoms left on their sites": 33.7, "relaxed, with spin–orbit coupling": 33.8}, "the relaxed defect, in r²SCAN": {"nearest atoms' distances from it, Å (and those of their sites in the perfect crystal)": ["2 Al at 1.88 (2.00)", "1 Al at 1.89 (2.09)", "1 Au at 2.32 (1.79)"], "largest move of a host atom, Å": 0.75, "distance from the site's middle, Å": 3.19, "swelling of the crystal at a fixed number of sites, Å³, from the stress": 4.6, "Bader charge, e": -2.17}, "search": {"starts": 7, "of which ended in this form": 2, "next lowest ends, in r²SCAN": [{"eV higher, in the small cell": 0.35, "nearest atoms": {"Al": 3, "Au": 1}, "shortest distance, Å": 1.82}, {"eV higher, in the small cell": 0.71, "nearest atoms": {"Al": 2, "Au": 2}, "shortest distance, Å": 1.81}, {"eV higher, in the small cell": 1.19, "nearest atoms": {"Al": 2}, "shortest distance, Å": 1.79}]}, "doubts": ["Some of these results are doubtful; see the notes after them."], "notes_on_the_results": {"doubts": ["A host atom has moved 0.75 Å from its site, so the name says only how the defect began, and the method is less reliable for it.", "Even the large cell's outer half moves by 0.06 Å (rms), where under 0.01 is usual, so the defect's resistivity and energy may depend on the cell.", "In r²SCAN it's only metastable, since the same atoms are 1.10 eV lower as a pair: N at a vacancy of Au, near Au on the Al site 2e (number 1)."]}}, {"defect": "N in a hole 3.7 Å from a vacancy on the Al site 2e (number 2)", "the added resistivity in the dilute limit, in µΩ·cm per at.%, as a mean over directions": {"r²SCAN": 34.5, "PBEsol": 32.3, "RPBE": 32.5, "LAK": 35.2}, "the methods' range, as % of their mean": 9, "that resistivity along each axis, in r²SCAN": {"a": 53.8, "b": 30.5, "c": 19.3}, "that resistivity from the small cell, in r²SCAN": {"relaxed": 34.3, "with the host's atoms left on their sites": 33.5, "relaxed, with spin–orbit coupling": 36.7}, "the relaxed defect, in r²SCAN": {"nearest atoms' distances from it, Å (and those of their sites in the perfect crystal)": ["1 Al at 1.82 (1.54)", "2 Al at 1.84 (1.97)", "1 Au at 2.17 (1.65)"], "largest move of a host atom, Å": 0.55, "distance from the site's middle, Å": 3.73, "swelling of the crystal at a fixed number of sites, Å³, from the stress": 5.1, "Bader charge, e": -2.17}, "search": {"starts": 8, "of which ended in this form": 1, "next lowest ends, in r²SCAN": [{"eV higher, in the large cell": 0.33, "nearest atoms": {"Al": 3, "Au": 1}, "shortest distance, Å": 1.88}, {"eV higher, in the large cell": 0.41, "nearest atoms": {"Al": 3, "Au": 1}, "shortest distance, Å": 1.82}, {"eV higher, in the large cell": 0.51, "nearest atoms": {"Al": 3, "Au": 2}, "shortest distance, Å": 1.88}]}, "doubts": ["Some of these results are doubtful; see the notes after them."], "notes_on_the_results": {"doubts": ["In r²SCAN it's only metastable, since the same atoms are 0.30 eV lower as a pair: N at a vacancy of Au, near Au on the Al site 2e (number 2)."]}}, {"defect": "N near the Au site 2e (number 1), with its atom gone and one or more others displaced", "the added resistivity in the dilute limit, in µΩ·cm per at.%, as a mean over directions": {"r²SCAN": 26.6, "PBEsol": 25.3, "RPBE": 24.8, "LAK": 26.6}, "the methods' range, as % of their mean": 7, "that resistivity along each axis, in r²SCAN": {"a": 36.8, "b": 27.4, "c": 15.7}, "that resistivity from the small cell, in r²SCAN": {"relaxed": 25.7, "relaxed, with spin–orbit coupling": 27.8}, "the relaxed defect, in r²SCAN": {"nearest atoms' distances from it, Å (and those of their sites in the perfect crystal)": ["1 Al at 1.86 (3.36)", "1 Al at 1.87 (1.65)", "1 Al at 1.88 (1.96)", "1 Al at 1.88 (2.19)"], "largest move of a host atom, Å": 1.62, "distance from the site's middle, Å": 1.24, "its distance from the nearest site, which is Au's, Å": 1.24, "host atoms that moved over 1 Å": ["Al by 1.62 Å, to 1.13 Å from the nearest site, which is Au's"], "swelling of the crystal at a fixed number of sites, Å³, from the stress": -3.8, "Bader charge, e": -2.54}, "search": {"starts": 8, "of which ended in this form": 1, "next lowest ends, in r²SCAN": [{"eV higher, in the large cell": 0.43, "nearest atoms": {"Al": 4}, "shortest distance, Å": 1.88}, {"eV higher, in the small cell": 0.71, "nearest atoms": {"Al": 4}, "shortest distance, Å": 1.89}, {"eV higher, in the small cell": 0.74, "nearest atoms": {"Al": 3}, "shortest distance, Å": 1.85}]}, "doubts": ["Some of these results are doubtful; see the notes after them."], "notes_on_the_results": {"doubts": ["A host atom has moved 1.62 Å from its site, so the method is less reliable for it."]}}, {"defect": "N begun on the Au site 2e (number 2), with a host atom displaced", "the added resistivity in the dilute limit, in µΩ·cm per at.%, as a mean over directions": {"r²SCAN": 28.9, "PBEsol": 27.4, "RPBE": 26.7, "LAK": 28.9}, "the methods' range, as % of their mean": 8, "that resistivity along each axis, in r²SCAN": {"a": 39.2, "b": 29.2, "c": 18.2}, "that resistivity from the small cell, in r²SCAN": {"relaxed": 27.3, "with the host's atoms left on their sites": 24.2, "relaxed, with spin–orbit coupling": 29.6}, "the relaxed defect, in r²SCAN": {"nearest atoms' distances from it, Å (and those of their sites in the perfect crystal)": ["1 Al at 1.86 (2.14)", "1 Al at 1.86 (3.25)", "1 Al at 1.87 (1.68)", "1 Al at 1.87 (1.91)"], "largest move of a host atom, Å": 1.6, "distance from the site's middle, Å": 1.25, "swelling of the crystal at a fixed number of sites, Å³, from the stress": -3.2, "Bader charge, e": -2.54}, "search": {"starts": 7, "of which ended in this form": 4, "next lowest ends, in r²SCAN": [{"eV higher, in the small cell": 0.66, "nearest atoms": {"Al": 5}, "shortest distance, Å": 1.92}, {"eV higher, in the small cell": 2.2, "nearest atoms": {"Al": 3}, "shortest distance, Å": 1.83}]}, "doubts": ["Some of these results are doubtful; see the notes after them."], "notes_on_the_results": {"doubts": ["A host atom has moved 1.60 Å from its site, so the name says only how the defect began, and the method is less reliable for it."]}}], "lower pairs": [{"defect": "N at a vacancy of Au, near Au on the Al site 2e (number 1)", "the added resistivity in the dilute limit, in µΩ·cm per at.%, as a mean over directions": {"r²SCAN": 37.3, "PBEsol": 35.0, "RPBE": 34.7, "LAK": 37.8}, "the methods' range, as % of their mean": 9, "its energy less that of N bound to a vacancy on the Al site 2e (number 1), which has the same atoms, eV": {"r²SCAN": -1.1, "PBEsol": -1.15, "RPBE": -0.98}, "that resistivity along each axis, in r²SCAN": {"a": 53.9, "b": 35.6, "c": 22.4}, "that resistivity from the small cell, in r²SCAN": {"relaxed": 38.2, "relaxed, with spin–orbit coupling": 41.2}, "the relaxed defect, in r²SCAN": {"nearest atoms' distances from it, Å (and those of their sites in the perfect crystal)": ["1 Al at 1.85 (2.28)", "1 Al at 1.86 (1.75)", "1 Al at 1.87 (1.92)", "1 Al at 1.90 (3.07)"], "largest move of a host atom, Å": 2.68, "distance from the site's middle, Å": 3.47, "its distance from the nearest site, which is Au's, Å": 1.1, "host atoms that moved over 1 Å": ["Al by 1.22 Å, to 1.22 Å from the nearest site, which is its own", "Au by 2.68 Å, to 0.16 Å from the nearest site, which is Al's", "Al by 1.47 Å, to 1.47 Å from the nearest site, which is its own"], "swelling of the crystal at a fixed number of sites, Å³, from the stress": 0.5, "Bader charge, e": -2.55}, "search": {"starts": 8, "of which ended in this form": 1, "next lowest ends, in r²SCAN": [{"eV higher, in the large cell": 1.11, "nearest atoms": {"Al": 3, "Au": 1}, "shortest distance, Å": 1.88}]}, "doubts": ["Some of these results are doubtful; see the notes after them."], "notes_on_the_results": {"doubts": ["A host atom has moved 2.68 Å from its site, so the method is less reliable for it.", "Even the large cell's outer half moves by 0.04 Å (rms), where under 0.01 is usual, so the defect's resistivity and energy may depend on the cell.", "In r²SCAN the pair is hardly bound, if at all, as its energy is -0.02 eV against two separate defects, N near the Au site 2e (number 1), with its atom gone and one or more others displaced, and Au on the Al site 2e (number 1)."]}}, {"defect": "N at a vacancy of Au, near Au on the Al site 2e (number 2)", "the added resistivity in the dilute limit, in µΩ·cm per at.%, as a mean over directions": {"r²SCAN": 34.0, "PBEsol": 32.0, "RPBE": 31.5, "LAK": 34.4}, "the methods' range, as % of their mean": 9, "its energy less that of N in a hole 3.7 Å from a vacancy on the Al site 2e (number 2), which has the same atoms, eV": {"r²SCAN": -0.3, "PBEsol": -0.37, "RPBE": -0.18}, "that resistivity along each axis, in r²SCAN": {"a": 55.5, "b": 28.8, "c": 17.8}, "that resistivity from the small cell, in r²SCAN": {"relaxed": 33.3, "relaxed, with spin–orbit coupling": 35.8}, "the relaxed defect, in r²SCAN": {"nearest atoms' distances from it, Å (and those of their sites in the perfect crystal)": ["1 Al at 1.85 (1.94)", "1 Al at 1.85 (2.00)", "1 Al at 1.88 (2.16)", "1 Au at 2.24 (1.74)"], "largest move of a host atom, Å": 2.14, "distance from the site's middle, Å": 3.54, "its distance from the nearest site, which is Au's, Å": 1.7, "host atoms that moved over 1 Å": ["Au by 2.14 Å, to 0.52 Å from the nearest site, which is Al's"], "swelling of the crystal at a fixed number of sites, Å³, from the stress": -1.1, "Bader charge, e": -2.18}, "search": {"starts": 10, "of which ended in this form": 1, "next lowest ends, in r²SCAN": [{"eV higher, in the large cell": 0.05, "nearest atoms": {"Al": 3, "Au": 1}, "shortest distance, Å": 1.85}, {"eV higher, in the large cell": 0.07, "nearest atoms": {"Al": 3}, "shortest distance, Å": 1.81}]}, "doubts": ["Some of these results are doubtful; see the notes after them."], "notes_on_the_results": {"doubts": ["Even the large cell's outer half moves by 0.05 Å (rms), where under 0.01 is usual, so the defect's resistivity and energy may depend on the cell.", "In r²SCAN it lies 0.8 eV above two separate defects, N near the Au site 2e (number 1), with its atom gone and one or more others displaced, and Au on the Al site 2e (number 2), so it's probably only metastable against parting into those."]}}], "where it sits": {"about": "Each place's energy over the lowest one's, in eV, with any host atom that it replaces returned to the crystal. Vibrations are left out, and this doesn't say how much dissolves. Those of the lower pairs that have a displaced host atom are left out of all this, and can be the lowest near a bound. The energies depend on the host's chemical potentials, and are given at the two outer bounds, where one of its own point defects costs nothing. A compound that forms a second phase first can stop an eV or more short of either. A functional is left out if those defects lack it, or if in it they would form by themselves. A place that is lowest at both bounds is lowest at any composition, and otherwise these don't settle it.", "at the bound that is rich in Au": {"between the sites": {"r²SCAN": 0.83, "PBEsol": 0.62, "RPBE": 0.7}, "bound to a vacancy on the Al site 2e (number 1)": {"r²SCAN": 1.08, "PBEsol": 1.13, "RPBE": 0.93}, "in a hole 3.7 Å from a vacancy on the Al site 2e (number 2)": {"r²SCAN": 1.13, "PBEsol": 1.12, "RPBE": 0.9}, "near the Au site 2e (number 1), with its atom gone and one or more others displaced": {"r²SCAN": 0.0, "PBEsol": 0.0, "RPBE": 0.0}, "begun on the Au site 2e (number 2), with a host atom displaced": {"r²SCAN": 0.09, "PBEsol": 0.12, "RPBE": 0.08}}, "at the bound that is rich in Al": {"between the sites": {"r²SCAN": 1.79, "PBEsol": 1.58, "RPBE": 1.56}, "bound to a vacancy on the Al site 2e (number 1)": {"r²SCAN": 3.01, "PBEsol": 3.04, "RPBE": 2.65}, "in a hole 3.7 Å from a vacancy on the Al site 2e (number 2)": {"r²SCAN": 3.06, "PBEsol": 3.03, "RPBE": 2.62}, "near the Au site 2e (number 1), with its atom gone and one or more others displaced": {"r²SCAN": 0.0, "PBEsol": 0.0, "RPBE": 0.0}, "begun on the Au site 2e (number 2), with a host atom displaced": {"r²SCAN": 0.09, "PBEsol": 0.12, "RPBE": 0.08}}, "halfway between those": {"between the sites": {"r²SCAN": 1.31, "PBEsol": 1.1, "RPBE": 1.13}, "bound to a vacancy on the Al site 2e (number 1)": {"r²SCAN": 2.05, "PBEsol": 2.08, "RPBE": 1.79}, "in a hole 3.7 Å from a vacancy on the Al site 2e (number 2)": {"r²SCAN": 2.1, "PBEsol": 2.08, "RPBE": 1.76}, "near the Au site 2e (number 1), with its atom gone and one or more others displaced": {"r²SCAN": 0.0, "PBEsol": 0.0, "RPBE": 0.0}, "begun on the Au site 2e (number 2), with a host atom displaced": {"r²SCAN": 0.09, "PBEsol": 0.12, "RPBE": 0.08}}}, "series": ["The resistivity of N between the sites in conductors for wiring", "The resistivity of foreign atoms between the sites of AuAl", "The resistivity of N in place of an atom in conductors for wiring", "The resistivity of foreign atoms on the Al site 2e (number 1) of AuAl", "The resistivity of foreign atoms on the Al site 2e (number 2) of AuAl", "The resistivity of foreign atoms on the Au site 2e (number 1) of AuAl", "The resistivity of foreign atoms on the Au site 2e (number 2) of AuAl", "The resistivity of N paired with a vacancy or a displaced atom in conductors for wiring"], "structures, in r²SCAN": {"crystal": {"primitive vectors, Å": [[0.0, -3.4282, 0.0], [-6.3267, 0.0, -0.0084], [0.2386, 0.0, -6.3361]], "atoms, Å": ["Al -0.4521 -0.857 -1.137", "Al -5.6361 -2.5711 -5.2074", "Al -2.6559 -0.857 -4.2984", "Al -3.4323 -2.5711 -2.046", "Au -4.3635 -0.857 -0.1241", "Au -1.7247 -2.5711 -6.2203", "Au -5.0217 -0.857 -3.1554", "Au -1.0665 -2.5711 -3.189"], "supercell, in primitive vectors": [[-3, 1, 2], [-3, -1, -2], [-3, -2, 1]]}, "N between the sites": {"place in the crystal, Å": [12.756, -4.285, 6.54], "nearest atoms, from there": ["N 0 0 0", "Al -1.117 0 -1.439", "Al -0.007 1.58 0.938", "Al -0.007 -1.58 0.938", "Au 2.1 0 -0.596", "Au -2.481 1.868 -0.05", "Au -2.481 -1.868 -0.05", "Au 0.752 0 3.128", "Au 1.01 0 -3.384", "Al 3.03 0 1.828", "Au 1.584 -3.336 -0.232", "Au 1.584 3.336 -0.232", "Al -0.788 -3.402 -1.299", "Al -0.788 3.402 -1.299", "Al -3.249 0 1.826", "Au -1.668 1.709 2.971", "Au -1.668 -1.709 2.971", "Al 2.617 -1.796 -2.273", "Al 2.617 1.796 -2.273", "Au -1.404 -1.726 -3.382", "Au -1.404 1.726 -3.382", "Au 4.129 1.831 -0.044", "Au 4.129 -1.831 -0.044", "Au 0.736 -3.381 2.964", "Au 0.736 3.381 2.964", "Au -4.728 0 -0.318"]}, "N bound to a vacancy on the Al site 2e (number 1)": {"place in the crystal, Å": [-0.452, -0.857, -1.137], "nearest atoms, from there": ["Au -1.418 -1.567 1.306", "Au -1.418 1.567 1.306", "Au -0.544 1.723 -2.073", "Au -0.544 -1.723 -2.073", "Au 2.775 0 0.369", "Au 1.824 0 -2.258", "Al 0.942 1.609 2.329", "Al 0.942 -1.609 2.329", "N 1.883 0 2.573", "Al 0.038 -3.241 0.011", "Al 0.038 3.241 0.011", "Al -2.843 1.636 -0.884", "Al -2.843 -1.636 -0.884", "Al -2.093 0 -3.184", "Au -3.884 0 1.036", "Al 3.411 -1.851 -1.081", "Al 3.411 1.851 -1.081", "Al -2.415 0 3.246", "Au 2.426 -3.331 0.999", "Au 2.426 3.331 0.999", "Au 1.768 -3.494 -2.083", "Au 1.768 3.494 -2.083", "Al 1.13 -1.748 -4.114", "Al 1.13 1.748 -4.114", "Al 3.748 0 2.891", "Au -0.875 -1.749 4.354", "Au -0.875 1.749 4.354"]}, "N in a hole 3.7 Å from a vacancy on the Al site 2e (number 2)": {"place of the site that lost its atom, Å": [-2.656, -0.857, -4.298], "nearest atoms, from there": ["Au 1.574 1.621 1.124", "Au 1.574 -1.621 1.124", "Au -1.46 0 -2.078", "Au -2.481 0 1.117", "Au 0.748 1.875 -1.897", "Au 0.748 -1.875 -1.897", "Al -0.774 1.599 2.135", "Al -0.774 -1.599 2.135", "Al 0.016 -3.388 0.058", "Al 0.016 3.388 0.058", "Al -2.957 1.716 -0.892", "Al -2.957 -1.716 -0.892", "Al 3.189 -1.571 -0.906", "Al 3.189 1.571 -0.906", "N 3.235 0 -1.855", "Al 2.044 0 -3.237", "Al 2.186 0 3.183", "Au 3.995 0 1.269", "Au -2.366 -3.418 1.156", "Au -2.366 3.418 1.156", "Au -1.563 -3.523 -2.127", "Au -1.563 3.523 -2.127", "Al -0.603 1.7 -4.058", "Al -0.603 -1.7 -4.058", "Au -1.72 0 4.124", "Au 0.677 -1.741 4.362", "Au 0.677 1.741 4.362", "Au 5.327 0 -2.441"]}, "N near the Au site 2e (number 1), with its atom gone and one or more others displaced": {"place of the site that lost its atom, Å": [-4.363, -0.857, -0.124], "nearest atoms, from there": ["Al 0.265 -0.745 -0.81", "N -1.229 -0.144 0.119", "Al -1.417 1.425 1.136", "Al -1.621 -1.618 1.225", "Al 1.472 -0.006 2.193", "Au 2.312 1.53 0.202", "Al 0.938 1.722 -1.996", "Al -2.654 -0.038 -1.081", "Au 2.373 -1.628 0.279", "Au -0.565 -0.075 -3.14", "Au 0.004 3.296 0.027", "Au -0.025 -3.337 0.005", "Au -0.835 0.002 3.352", "Al 3.914 -0.068 -1.089", "Al -2.377 3.357 -0.99", "Al 1.497 3.356 2.122", "Al 1.488 -3.391 2.119", "Al -2.435 -3.405 -1.005", "Au -3.99 1.763 0.245", "Au -0.668 -3.256 -2.97", "Au -4.067 -1.824 0.254", "Al 1.798 -0.099 -4.115", "Au -0.676 3.428 -3.038", "Au -3.027 1.703 -3.069", "Au -3.054 -1.684 -3.094", "Au -0.891 -3.384 3.249", "Au -0.867 3.414 3.279"]}, "N begun on the Au site 2e (number 2), with a host atom displaced": {"place in the crystal, Å": [-5.022, -0.857, -3.155], "nearest atoms, from there": ["Al -0.229 0.64 -0.929", "N 1.241 0.132 0.094", "Al 1.419 -1.453 1.057", "Al 1.675 1.654 1.084", "Al -1.709 -0.014 2.03", "Au -2.247 -1.494 -0.125", "Al 2.622 0.019 -1.166", "Au -2.368 1.631 -0.035", "Al -0.626 -1.839 -2.175", "Au 0.582 -0.012 3.23", "Au -0.013 -3.325 0.007", "Au 0.011 3.324 -0.085", "Au 0.837 0.054 -3.228", "Al -3.996 0.032 -1.235", "Al 2.304 -3.381 -1.124", "Al -1.781 -3.329 1.944", "Al -1.731 3.379 1.928", "Al 2.365 3.411 -1.163", "Au 4.009 -1.804 0.008", "Au 4.083 1.841 -0.046", "Al -1.534 0.106 -4.24", "Au 0.678 3.353 2.954", "Au 0.655 -3.38 2.978", "Au 3.03 -1.655 3.16", "Au -3.041 -1.735 -3.145", "Au -3.129 1.747 -3.102", "Al -0.9 1.785 4.302"]}, "N at a vacancy of Au, near Au on the Al site 2e (number 1)": {"place of the site that lost its atom, Å": [-0.452, -0.857, -1.137], "nearest atoms, from there": ["Au 0.009 -0.161 0.01", "Al 2.015 1.091 -0.97", "Au -0.556 1.66 -2.136", "Au -1.632 1.793 1.349", "Au 2.495 0.003 1.345", "Au -1.682 -1.871 1.377", "Al 0.798 1.697 2.22", "Al 0.793 -1.711 2.227", "Au -0.628 -1.789 -2.252", "Al 0.004 -3.237 -0.109", "Al -0.083 3.371 -0.048", "Al -2.888 1.666 -0.912", "N 2.837 -0.219 -1.987", "Al -2.895 -1.721 -0.919", "Al 1.59 -1.003 -3.183", "Al -2.165 -0.016 -3.228", "Al 3.411 -1.642 -0.915", "Al -2.482 -0.022 3.165", "Au -3.931 -0.011 0.99", "Au 2.385 3.3 0.908", "Au 2.416 -3.321 0.942", "Au 1.739 3.387 -2.042", "Au 1.79 -3.436 -2.084", "Au 1.563 -0.015 4.265", "Al 1.114 1.8 -4.18", "Au -0.872 1.687 4.29", "Au -0.875 -1.728 4.299", "Al 4.299 0.086 -3.088", "Au 2.606 -0.021 -5.296", "Au 5.805 -1.774 -2.038"]}, "N at a vacancy of Au, near Au on the Al site 2e (number 2)": {"place of the site that lost its atom, Å": [-2.656, -0.857, -4.298], "nearest atoms, from there": ["Au 0.149 -0.481 0.11", "Au 1.702 1.687 1.104", "Al -0.674 1.505 2.107", "Au -1.48 0.001 -2.256", "Au -2.457 -0.105 1.199", "Au 0.95 1.709 -1.953", "Al -0.501 -1.648 2.327", "Au 1.021 -1.801 -2.171", "Al 0.077 -3.162 -0.121", "Al 0.05 3.336 0", "Al -2.954 1.606 -0.893", "Al -2.955 -1.695 -0.952", "N 1.315 -1.751 2.785", "Al 2.236 -0.146 2.908", "Al 3.217 -1.708 -0.842", "Al 3.347 1.703 -0.949", "Al 2.479 0.046 -3.202", "Au 4.033 -0.009 0.996", "Au -2.259 -3.285 1.177", "Au -2.317 3.302 1.135", "Au -1.462 3.366 -2.135", "Au -1.456 -3.428 -2.234", "Au -1.718 -0.013 4.137", "Al -0.539 1.714 -4.106", "Al -0.614 -1.703 -4.174", "Au 0.722 1.588 4.328", "Al 2.202 -3.366 2.926", "Au 0.618 -1.702 4.909", "Al 3.145 -1.718 5.616"]}}, "run_times": ["r²SCAN relaxation of the perfect crystal in our DFT code (8 atoms): 69 s on 8 vCPUs (AMD EPYC).", "r²SCAN relaxations from several starts, without symmetry, in our DFT code, 12 runs (64 to 65 atoms): 305 to 6,454 s each on 16 vCPUs (AMD EPYC, AMD EPYC 9755, Intel Xeon, Intel Xeon 6975P-C).", "r²SCAN relaxation in our DFT code, in which at least one calculation stopped for want of memory, 15 runs: 95 to 3,324 s each on 16 vCPUs (AMD EPYC, AMD EPYC 9755, Intel Xeon, Intel Xeon 6975P-C, Intel Xeon Platinum 8259CL).", "r²SCAN relaxation in our DFT code, 15 runs (240 to 241 atoms): 34 to 57 s each on one H100.", "r²SCAN search for lower electronic states in our DFT code, 7 runs (64 to 65 atoms): 313 to 1,529 s each on 16 vCPUs (AMD EPYC, Intel Xeon, Intel Xeon 6975P-C).", "PBEsol stresses of the perfect crystal, for its volume, in our DFT code (8 atoms): 136 s on 8 vCPUs (AMD EPYC).", "PBEsol search for lower electronic states in our DFT code, 7 runs (64 to 65 atoms): 217 to 468 s each on 16 vCPUs (AMD EPYC, Intel Xeon, Intel Xeon 6975P-C).", "RPBE stresses of the perfect crystal, for its volume, in our DFT code (8 atoms): 139 s on 8 vCPUs (AMD EPYC).", "RPBE search for lower electronic states in our DFT code, 7 runs (64 to 65 atoms): 231 to 934 s each on 16 vCPUs (AMD EPYC, Intel Xeon, Intel Xeon 6975P-C, Intel Xeon Platinum 8488C).", "r²SCAN residual resistivity in our DFT code, in which at least one calculation stopped for want of memory, 7 runs: 83 to 1,540 s each on 16 vCPUs (AMD EPYC, Intel Xeon).", "r²SCAN residual resistivity in our DFT code, 7 runs (240 to 241 atoms): 38 to 51 s each on one H100.", "PBEsol residual resistivity in our DFT code, in which at least one calculation stopped for want of memory, 7 runs: 84 to 541 s each on 16 vCPUs (AMD EPYC, Intel Xeon).", "PBEsol residual resistivity in our DFT code, 7 runs (240 to 241 atoms): 43 to 57 s each on one H100.", "RPBE residual resistivity in our DFT code, in which at least one calculation stopped for want of memory, 7 runs: 75 to 780 s each on 16 vCPUs (AMD EPYC, Intel Xeon).", "RPBE residual resistivity in our DFT code, 7 runs (240 to 241 atoms): 33 to 47 s each on one H100.", "LAK stresses of the perfect crystal, for its volume, in our DFT code (8 atoms): 95 s on 8 vCPUs (Intel Xeon).", "LAK residual resistivity in our DFT code, in which at least one calculation stopped for want of memory, 7 runs: 77 to 246 s each on 16 vCPUs (AMD EPYC, AMD EPYC 9755, Intel Xeon).", "LAK residual resistivity in our DFT code, 7 runs (240 to 241 atoms): 41 to 59 s each on one H100.", "r²SCAN residual resistivity in our DFT code, 10 runs (64 to 65 atoms): 247 to 549 s each on 16 vCPUs (AMD EPYC, Intel Xeon, Intel Xeon 6975P-C).", "r²SCAN+SOC residual resistivity in our DFT code, 4 runs (64 to 65 atoms): 608 to 1,219 s each on 16 vCPUs (AMD EPYC, AMD EPYC 9R45, Intel Xeon).", "r²SCAN single point on the perfect supercell in our DFT code, 2 runs (64 to 240 atoms): 57 to 103 s each on 16 vCPUs (AMD EPYC).", "PBEsol single point on the perfect supercell in our DFT code (240 atoms): 123 s on 16 vCPUs (AMD EPYC).", "RPBE single point on the perfect supercell in our DFT code (240 atoms): 84 s on 16 vCPUs (AMD EPYC).", "r²SCAN stresses of the perfect crystal, for its volume, in our DFT code (8 atoms): 94 s on 8 vCPUs (Intel Xeon).", "r²SCAN+SOC residual resistivity in our DFT code, in which at least one calculation stopped for want of memory, 3 runs: 709 to 1,041 s each on 16 vCPUs (AMD EPYC, Intel Xeon).", "r²SCAN+SOC residual resistivity in our DFT code, 3 runs (64 atoms): 43 to 47 s each on one H100."]}